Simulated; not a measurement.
{"formula": "GaCl3", "space_group": "C2/m", "property": "relaxed structure and ground state", "method": {"name": "MS2", "program": "VASP 6.6.1", "in_general": "The crystal is relaxed with density functional theory in VASP, a plane-wave PAW code, using MS2, a meta-GGA functional, with spin. DFT starts from a learned potential's guess (PET-MAD or PET-OMat) where that lies near the starting structure, and from the starting structure too where the guess goes far. A few collinear magnetic orders are tried wherever a moment survives, and the relaxation keeps the starting symmetry unless such an order lowers it. All this is at 0 K, for perfectly ordered crystals, without zero-point energy, spin–orbit coupling, a Hubbard U or long-range dispersion forces. VASP gives the energies, forces and stresses, and our own optimiser moves the atoms and the cell, with the stress corrected for the finite cutoff. In our tests, runs on one structure settled in states up to 0.17 eV per atom apart, and volumes were up to 8% too small."}, "structure": {"cell": {"a": 12.561, "b": 7.073, "c": 7.32, "beta": 126.99}, "sites": [["Ga", "4i", 0.1557, 0, 0.2241], ["Cl", "4g", 0, 0.2312, 0], ["Cl", "4i", 0.1961, 0, 0.551], ["Cl", "4i", 0.3089, 0, 0.1849]], "relaxed_in": "MS2", "starting_structure": "a measured one from the Crystallography Open Database", "before_relaxation": {"space_group": "C2/m", "cell": {"a": 11.948, "b": 6.855, "c": 7.05, "beta": 125.69}, "sites": [["Ga", "4i", 0.1587, 0, 0.23], ["Cl", "4g", 0, 0.2369, 0], ["Cl", "4i", 0.1924, 0, 0.5591], ["Cl", "4i", 0.3213, 0, 0.1953]]}}, "values": {"volume_Å3_per_atom": 32.47, "density_g_per_cm3": 2.25, "formation_energy_eV_per_atom": -1.171, "band_gap_eV": 4.79, "least_direct_gap_eV": 4.82, "magnetic_order": "none"}, "measured": ["Measured at an unlisted temperature: a = 11.948 Å, b = 6.855 Å, c = 7.050 Å and β = 125.69° (Zeitschrift für Kristallographie 219, 88, 2004; COD 8103997). The relaxed volume is 10.8% larger. In the measured cell, the relaxed fractional coordinates put every atom within 0.13 Å of its measured place."], "notes_on_the_results": {"notes": ["Relaxed GaCl₃: space group C2/m, 8 atoms in the primitive cell, 32.47 Å³ per atom, 2.25 g/cm³", "Neighbours: Ga has 4 Cl (1 at 2.11, 1 at 2.13 and 2 at 2.31 Å) [GaCl₄ tetrahedron, angles 90 to 122°]. Cl1 has 2 Ga at 2.31 Å (90° apart). Cl2 has 1 Ga at 2.13 Å. Cl3 has 1 Ga at 2.11 Å. The shortest Ga–Ga distance is 3.26 Å.", "The strongest bonds, judged by their lengths, form separate Ga₂Cl₆ groups, and the shortest contact between those is Cl–Cl at 3.73 Å.", "Formation energy: −1.171 eV per atom, from α-Ga (space group Cmce) and Cl₂ molecules.", "Magnetism: no moments survive from a start with parallel spins.", "Band gap (MS2): 4.79 eV, indirect, from a point near k = (0, 0.4, 0) to Γ. The least direct gap is 4.82 eV, at Γ. Here k is in the reciprocal axes of the conventional cell."]}, "run_times": {"this_calculation": ["VASP, MS2 single point (8 atoms, 3×3×3 k-mesh, spin-polarised, light settings): 5.6 min on 4 vCPUs (AMD EPYC).", "The learned potential PET-OMat, finite-difference Hessian to precondition DFT's relaxation, 2 runs (8 atoms): 8 to 12 s each on 4 vCPUs (AMD EPYC).", "VASP, MS2 relaxation, 2 runs (8 atoms): 8.7 min (3×3×3 k-mesh, 5 steps) and 10 min (72 k-points, 3 steps) on 16 vCPUs (AMD EPYC).", "VASP, MS2 single point with band energies (8 atoms, 48 k-points, bands at 102 k-points): 13 min on 16 vCPUs (AMD EPYC).", "Together these used 8.8 vCPU-hours."]}}